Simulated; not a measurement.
{"formula": "AgBiSe2", "space_group": "P-3m1", "property": "band gap", "method": {"name": "HSE06, without phonons or spin–orbit coupling, but for the values that name the coupling", "program": "dft", "known_error": "In our tests on 56 compounds of Tl, Pb or Bi, HSE06 without spin–orbit coupling missed the measured gap by 0.5 eV on average, and was usually too wide."}, "notes": ["HSE06's band edges were sought on its k-mesh, at points where the ground state's bands lie at or near their edges, and where its own levels pointed to a narrower gap. So a place that symmetry doesn't fix is usually taken from those bands, and is only rough.", "The change that spin–orbit coupling makes to the gap is from HSE06 made self-consistent with it.", "The gap with the coupling is the one to compare with measurement.", "In our tests on 16 gaps under 4 eV, HSE06 with the coupling was 0.2 eV narrower than measured on average, and it can be 1 eV narrower in an ionic crystal.", "Coordinates of k are in the reciprocal axes of the conventional cell.", "The remaining notes are on the crystal's structure and ground state.", "A crystal with this formula and space group has been made, but this one began from another, predicted structure, and needn't have the same arrangement of atoms."], "values": {"band_gap_eV": 0.83, "gap_type": "indirect", "valence_top_at": "near k = (0.03, 0.13, 0.42)", "conduction_bottom_at": "A", "least_direct_gap_eV": 1.37, "least_direct_gap_at": "near k = (0, 0.19, 0.22)", "band_gap_with_spin_orbit_eV": 0.45, "least_direct_gap_with_spin_orbit_eV": 1.0}, "structure": {"cell": {"a": 4.105, "c": 6.785}, "sites": [["Ag", "1a", 0, 0, 0], ["Bi", "1b", 0, 0, 0.5], ["Se", "2d", "1/3", "2/3", 0.2376]], "relaxed_in": "r²SCAN+rVV10", "starting_structure": "a calculated one from the Alexandria database"}, "ground_state": {"method": "r²SCAN+rVV10", "program": "dft", "energy_above_hull_meV_per_atom": 27, "band_gap_eV": 0.61, "band_gap_with_spin_orbit_eV": 0.29, "magnetic_order": "none"}, "notes_on_the_results": {"notes": ["At their nearest, the two edges' k-points lie 0.26 Å⁻¹ apart.", "The remaining notes are on the crystal's structure and ground state.", "The crystal lies 27 meV per atom above another structure of this formula, one from the Materials Project in space group R-3m."]}, "run_times": {"this_property": ["HSE06 single point with band energies, 2 runs (4 atoms): 9 s (48 k-points, bands at 4 k-points) and 19 s (196 k-points, bands at 8 k-points) on 16 vCPUs (AMD EPYC).", "HSE06 single point (4 atoms, 196 k-points): 13 s on 16 vCPUs (AMD EPYC).", "HSE06+SOC single point with band energies (4 atoms, 48 k-points, bands at 4 k-points): 48 s on 16 vCPUs (AMD EPYC).", "Together these used 24 vCPU-minutes."]}}